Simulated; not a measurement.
{"formula": "Bi4V2O11", "space_group": "Cm", "property": "large polarons", "method": {"name": "r²SCAN, by Fröhlich's model and Feynman's solution of it, from the band masses, the Born charges and the vibrations at Γ", "program": "dft", "known_error": "In our tests on six simple semiconductors and halides, the electrons' coupling lay within 20% of the value that follows from measurements in five (listed by Devreese, arXiv:cond-mat/0004497) and was half of it in CuCl (whose measured phonon we took from memory), and holes, edges of d or f bands and compounds of Pb, Bi or Po weren't tested."}, "notes": ["Spin–orbit coupling is left out. Where an edge is made of the levels of Bi, other than s levels, it can change that carrier's mass severalfold, and the other values change with the mass.", "Masses are in electron masses, at the polar phonons' energy from each band edge, and α is the Fröhlich coupling. The model leaves out short-range forces, which can trap a carrier whatever its α.", "Here k is in the reciprocal vectors of the cell that is given.", "The remaining notes are on the crystal's structure and ground state.", "With spin–orbit coupling a gap in r²SCAN is usually too narrow, so it needn't be nearer the real one than the gap without."], "caution": "Some of these results are doubtful; see the notes after them.", "structure": {"cell": {"a": 6.054, "b": 14.491, "c": 5.967, "beta": 101.22}, "sites": [["Bi", "4b", 0, 0.1653, 0], ["Bi", "4b", -0.0071, 0.3308, 0.5028], ["V", "2a", 0.4486, 0, 1.0067], ["V", "2a", 0.9811, 0, 0.5337], ["O", "2a", 0.0846, 0, 0.2999], ["O", "2a", 0.2053, 0, 0.7801], ["O", "2a", 0.6775, 0, 0.899], ["O", "4b", 0.2113, 0.2482, 0.8309], ["O", "4b", 0.1438, 0.234, 0.3171], ["O", "4b", 0.3372, 0.3993, 0.5449], ["O", "4b", 0.4376, 0.0995, 0.1566]], "relaxed_in": "r²SCAN", "starting_structure": "a calculated one from the Materials Project"}, "values": {"electron_frohlich_coupling": 4.75, "electron_polaron_binding_meV": 237, "electron_polaron_mass_m_e": 14, "hole_frohlich_coupling": 4.14, "hole_polaron_binding_meV": 205, "hole_polaron_mass_m_e": 6.5, "mean_longitudinal_polar_phonon_meV": 47}, "ground_state": {"method": "r²SCAN", "program": "dft", "energy_above_hull_meV_per_atom": 39, "magnetic_order": "none"}, "notes_on_the_results": {"notes": ["ε∞ is 5.14 and ε₀ is 24.9, and 1/ε∞ − 1/ε₀, as a mean over directions, is 0.151. The longitudinal polar modes that screen most lie between 15 and 114 meV. One mean stands for them only roughly.", "Electrons, at a point near k = (0.22, 1, 0.16): the conductivity mass is 3.8, and α uses ⟨√m⟩² = 2.9. Summed over the polar modes, α is 4.75, and with a mean phonon of 47 meV the length √(ħ/2mω) is 5.3 Å. The polaron is bound by 237 meV, and its mass is 14. So heavy a carrier, with so short a length, may really be a small polaron, which this model doesn't describe. Another valley at a point near k = (0, 0.11, 0.5), 0.06 eV further from the gap, is left out.", "Holes, at Γ: the conductivity mass is 2.2, and α uses ⟨√m⟩² = 2.2. Summed over the polar modes, α is 4.14, and with a mean phonon of 47 meV the length √(ħ/2mω) is 6.1 Å. The polaron is bound by 205 meV, and its mass is 6.5. With the band's anisotropy, the coupling adds to the polaron's mass, to first order, as α = 4.59 would in a round band. By direction and band, the masses run from about 1.2 to 4.3 or more, so one mass stands for them only roughly.", "Each band within 0.12 eV of an edge is calculated out to 0.4 Å⁻¹ from it, and interpolated smoothly between the calculated directions. The conductivity mass is from the carriers' mean squared speed in those bands, by Boltzmann's weights. Their kT is set to two fifths of the phonons' energy, so that a parabolic band's current would be carried at that energy.", "For the coupling and the range of masses, a band is taken as a parabola in each direction, which understates α and the polaron's mass where it flattens further out. Where it doesn't reach the phonons' energy, the parabola is fitted where it comes nearest to that, and is rough. In the coupling, a split-off band counts by its Boltzmann factor at 300 K, or is left out if it's over 0.04 eV away and flat in some direction. A polaron's mass is the conductivity mass times the factor that Feynman's whole solution gives for the ellipsoid that best fits its band.", "The lowest vibration at Γ, at 17 cm⁻¹, is too near zero to tell whether the crystal would distort.", "The stiffness against its softest strain is too small, or too uncertain, to tell whether the structure is mechanically stable.", "The remaining notes are on the crystal's structure and ground state.", "The crystal's relaxation moved far from the starting structure.", "Such an estimate is often off by about 10 meV per atom. The estimate rests on a structure that a learned potential relaxed, and DFT didn't.", "Another structure of this formula, one from the Materials Project in space group P2_1/c, lies 34 meV per atom below the crystal.", "Without spin–orbit coupling, a wide gap in r²SCAN of an oxide of Bi is typically within about 10% of the measured edge of absorption."]}, "run_times": {"this_property": ["r²SCAN DFPT Γ-point phonons, permittivity and Born charges with their ground state (17 atoms, 60 k-points, further k-points of its own for the field's response): 78 s on 16 vCPUs (AMD EPYC).", "r²SCAN single point with band energies, 2 runs (17 atoms, 36 k-points): 19 s (bands at 105 k-points) and 25 s (bands at 197 k-points) on 16 vCPUs (AMD EPYC).", "r²SCAN single point with band energies, 4 runs (17 atoms, 36 k-points): from 12 s (bands at 1 k-point) to 19 s (bands at 9 k-points) on 4 vCPUs (AMD EPYC), summing to 56 s.", "Together these used 36 vCPU-minutes."]}}